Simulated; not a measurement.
{"material": "Ni₂B on GaN(0001)", "family": "contacts to nitride semiconductors", "design": {"semiconductor": "GaN", "face": "(0001)", "contact": "Ni2B"}, "name": "Ni₂B on GaN(0001)", "semiconductor": "GaN", "semiconductor_face": "(0001)", "contact": "Ni2B", "contact_structure": "relaxed from COD 1511265", "contact_space_group": "I4/mcm", "spin": "none, so any magnetic order is left out", "terminating_element": null, "segregated_element": null, "method": "Periodic cells of alternating semiconductor and contact, each with two interfaces and its own orientation of the contact, which takes the strain. The learned potential PET-MAD chose each cell's endings and arrangement. Our DFT code then relaxed all but the semiconductor's middle in r²SCAN (PAW, 480 eV). A barrier joins r²SCAN's Fermi level to the bulk's HSE06 band edges through the electrostatic potential in that middle, with spin–orbit coupling in the valence edge. It is the named face's, and the interface energy is the mean of that face's and the opposite one's. The interface energy is against the bulk semiconductor and the strained contact, whose strain energy is the learned potential's, at the chemical potentials given, which are in the middle of any range that is left free, and against the pure element for any added atoms. That with no reservoir has each cell at the potentials that favour it least, of those that the two crystals allow. A relaxation has settled once its forces are under 0.12 eV/Å and the next step promises under 0.03 eV, or once they are under 0.35 eV/Å and two steps have gained under 0.03 eV.", "check_against_measurements": {"summary": "This method failed its comparison with measurements on such contacts. Against published electron barriers of 13 contacts on GaN and AlN, it was 1.16 eV off (root mean square), though studies of n-type and p-type layers differ by more than that among themselves. Within one study, the difference between two contacts was 1.00 eV off, which is worse than the 0.42 eV of predicting none. AlGaN₂, BN, most compounds and interface energies are unchecked. That comparison came before the search was made to favour stoichiometric faces, and a rerun of most of its cases was still worse than predicting none. The calculated gaps of GaN and AlN are 3.15 and 5.61 eV, against a measured 3.43 (Liu et al., MRS Proceedings) and 6.02 (Physical Review B 82, 075208, 2010). So these values are this method's, and aren't known to be a real contact's.", "properties": {}}, "notes": ["on this polar face the barrier is rough, as the potential's slope in the semiconductor's middle is followed in a straight line to the face", "every interface is clean and at 0 K; the search lets the outer 3 to 4 Å of each crystal mix, which for a reactive metal can take up most or all of the contact, as that may be only 11 Å thick", "the search is short and can miss the lowest arrangement, and the barriers have no image lowering or band bending", "the k-mesh is shifted to leave out the zone's centre, so states at a band's very edge aren't sampled; a negative barrier means that the Fermi level lies in the band, and its size is rough", "VASP supplied the band edges' small steps from the k-mesh to the true extrema, and the spin–orbit shift", "in choosing the cells, any more or less N than a stoichiometric face has was priced at whichever end of the semiconductor's range of chemical potentials favours it least", "the search could add or remove outer atoms, so the element that meets the contact needn't be the one that usually ends this face"], "electron_barrier_eV": 1.29, "hole_barrier_eV": 1.86, "hse06_band_gap_eV": 3.15, "interface_energy_J_per_m2": 2.02, "interface_energy_with_no_reservoir_J_per_m2": 2.04, "values_are": "means over the cells", "cells_without_a_result": 0, "barrier_standard_error_eV": 0.16, "barrier_standard_error_is": "from the 0.27 eV by which such a contact's cells usually scatter", "chemical_potentials_against_the_elements_eV": {"Ga": -0.65, "N": -0.65, "Ni": -0.22, "B": -0.43}, "cells": [{"contact_face": "(211)", "contact_strains_percent": [4.8, -3.8], "area_angstrom2": 52.8, "formula": "B28Ga54N54Ni58", "electron_barrier_eV": 1.31, "hole_barrier_eV": 1.84, "interface_energy_J_per_m2": 2.01, "rough_electron_barrier_at_the_opposite_face_eV": 0.84, "k_mesh": [4, 4, 1], "largest_force_eV_per_angstrom": 0.105, "relaxation_settled": true, "thickest_mixed_layer_angstrom": 0.0, "contact_atoms": 86, "contact_atoms_over_3.6_angstrom_from_the_semiconductors": 60, "structure_from_the_learned_potential": {"lattice_angstrom": [[-3.188, 5.523, 0.0], [-7.971, -2.761, 0.0], [-3.121, 1.38, 38.009]], "species": ["B", "B", "Ni", "Ni", "Ni", "Ni", "Ni", "Ni", "Ni", "Ni", "B", "B", "B", "B", "Ni", "Ni", "Ni", "Ni", "Ni", "Ni", "Ni", "Ni", "Ni", "B", "B", "B", "N", "N", "N", "N", "N", "N", "Ga", "Ga", "Ga", "Ga", "Ga", "Ga", "N", "N", "N", "N", "N", "N", "Ga", "Ga", "Ga", "Ga", "Ga", "Ga", "N", "N", "N", "N", "N", "N", "Ga", "Ga", "Ga", "Ga", "Ga", "Ga", "N", "N", "N", "N", "N", "N", "Ga", "Ga", "Ga", "Ga", "Ga", "Ga", "N", "N", "N", "N", "N", "N", "Ga", "Ga", "Ga", "Ga", "Ga", "Ga", "N", "N", "N", "N", "N", "N", "Ga", "Ga", "Ga", "Ga", "Ga", "Ga", "N", "N", "N", "N", "N", "N", "Ga", "Ga", "Ga", "Ga", "Ga", "Ga", "N", "N", "N", "N", "N", "N", "Ga", "Ga", "Ga", "Ga", "Ga", "Ga", "N", "N", "N", "N", "N", "N", "Ga", "Ga", "Ga", "Ga", "Ga", "Ga", "Ni", "B", "Ni", "Ni", "Ni", "Ni", "Ni", "Ni", "B", "Ni", "B", "Ni", "B", "B", "Ni", "Ni", "Ni", "Ni", "Ni", "Ni", "Ni", "Ni", "B", "B", "B", "B", "Ni", "Ni", "Ni", "Ni", "Ni", "Ni", "Ni", "Ni", "B", "B", "B", "B", "Ni", "Ni", "Ni", "Ni", "Ni", "Ni", "Ni", "Ni", "B", "B", "B", "B", "Ni", "Ni", "Ni", "Ni", "Ni", "Ni", "Ni", "Ni", "B", "B"], "cartesian_positions_angstrom": [[-8.487, 3.55, -15.722], [-4.529, 4.971, -15.686], [-9.45, 0.223, -15.563], [-5.507, 1.62, -15.466], [-10.339, 2.624, -15.236], [-6.363, 3.995, -15.152], [-2.968, 0.788, -15.18], [-6.738, -0.519, -15.14], [-3.8, 3.2, -14.891], [-7.782, 1.798, -14.845], [-0.766, 1.149, -14.789], [-4.744, -0.038, -14.506], [-8.222, 0.143, -13.749], [-4.412, 1.621, -13.704], [-5.221, -1.761, -13.639], [-1.358, -0.446, -13.595], [-2.019, 1.95, -13.409], [-9.62, 1.611, -13.184], [-6.121, 2.827, -13.143], [-7.568, -1.65, -13.14], [-6.278, 0.39, -12.868], [-3.569, 0.064, -12.754], [-3.89, 3.073, -12.372], [-7.984, 2.595, -12.154], [-3.184, 5.055, -12.018], [-1.894, 2.992, -11.842], [-6.371, 0.012, -10.864], [-3.213, 0.003, -10.78], [-7.974, 2.709, -10.719], [-4.742, 2.803, -10.654], [-3.19, 5.49, -10.627], [-9.548, 0.011, -10.495], [-4.793, -0.883, -10.166], [-6.304, 1.808, -10.131], [-7.883, -0.896, -10.088], [-4.883, 4.606, -10.036], [-3.243, 1.768, -10.006], [-9.545, 1.872, -9.909], [-4.788, -0.928, -8.172], [-6.371, 1.838, -8.151], [-7.95, -0.922, -8.131], [-4.796, 4.618, -8.085], [-3.189, 1.831, -8.068], [-9.557, 1.852, -8.022], [-6.363, 0.002, -7.477], [-4.787, 2.766, -7.464], [-9.553, -0.019, -7.449], [-7.939, 2.777, -7.456], [-3.21, -0.009, -7.447], [-0.017, 0.014, -7.437], [-6.373, 0.001, -5.527], [-7.962, 2.766, -5.515], [-3.196, -0.004, -5.506], [-4.784, 2.763, -5.516], [-0.003, 0.003, -5.501], [-1.589, 2.757, -5.508], [-7.965, -0.917, -4.861], [-9.561, 1.842, -4.869], [-4.785, -0.92, -4.86], [-6.372, 1.84, -4.865], [-4.786, 4.601, -4.863], [-3.189, 1.841, -4.867], [-7.971, -0.92, -2.917], [-9.565, 1.841, -2.917], [-4.783, -0.92, -2.917], [-6.377, 1.841, -2.917], [-4.783, 4.602, -2.917], [-3.188, 1.841, -2.917], [-6.377, 0.0, -2.277], [-7.971, 2.761, -2.277], [-3.188, 0.0, -2.277], [-4.783, 2.761, -2.277], [0.0, 0.0, -2.277], [-1.594, 2.761, -2.277], [-6.377, 0.0, -0.32], [-7.971, 2.761, -0.32], [-3.188, 0.0, -0.32], [-4.783, 2.761, -0.32], [0.0, 0.0, -0.32], [-1.594, 2.761, -0.32], [-7.971, -0.92, 0.32], [-9.565, 1.841, 0.32], [-4.783, -0.92, 0.32], [-6.377, 1.841, 0.32], [-4.783, 4.602, 0.32], [-3.188, 1.841, 0.32], [-7.971, -0.92, 2.277], [-9.565, 1.841, 2.277], [-4.783, -0.92, 2.277], [-6.377, 1.841, 2.277], [-4.783, 4.602, 2.277], [-3.188, 1.841, 2.277], [-6.377, 0.0, 2.917], [-7.971, 2.761, 2.917], [-3.188, 0.0, 2.917], [-4.783, 2.761, 2.917], [0.0, 0.0, 2.917], [-1.594, 2.761, 2.917], [-6.381, -0.004, 4.872], [-7.974, 2.758, 4.87], [-3.186, -0.002, 4.876], [-4.784, 2.764, 4.871], [-0.004, -0.001, 4.875], [-1.597, 2.764, 4.878], [-7.975, -0.924, 5.507], [-9.569, 1.846, 5.507], [-4.783, -0.923, 5.5], [-6.377, 1.841, 5.496], [-4.781, 4.6, 5.518], [-3.193, 1.842, 5.504], [-6.377, 1.838, 7.444], [-4.785, -0.929, 7.45], [-3.198, 1.844, 7.461], [-9.573, 1.856, 7.47], [-7.981, -0.926, 7.473], [-4.779, 4.597, 7.491], [-6.375, 0.003, 8.072], [-1.607, 2.774, 8.072], [-7.973, -2.759, 8.121], [-3.2, 0.002, 8.083], [-7.96, 2.754, 8.096], [-4.796, 2.746, 8.115], [-3.226, 0.007, 10.025], [-6.38, -0.006, 10.015], [-9.588, 0.034, 10.018], [-7.931, 2.744, 10.038], [-4.803, 2.727, 10.089], [-0.016, 0.001, 10.148], [-7.99, -0.818, 10.675], [-4.814, -0.942, 10.681], [-4.885, 4.562, 10.716], [-3.159, 1.831, 10.722], [-9.48, 1.83, 10.783], [-6.38, 1.791, 10.848], [-7.992, -2.662, 12.192], [-4.028, -1.198, 12.832], [-8.05, 0.726, 12.822], [-4.158, 2.285, 12.866], [-5.564, 0.152, 12.975], [-8.92, 3.268, 12.969], [-1.776, 1.506, 12.989], [-5.27, 4.646, 13.087], [-7.4, -1.075, 13.344], [-6.486, 2.496, 13.374], [-3.527, 0.488, 13.507], [-2.371, 3.816, 13.451], [-2.983, 2.194, 14.519], [-6.933, 0.836, 14.53], [-7.944, -2.572, 14.627], [-3.971, -1.196, 14.806], [-8.798, -0.212, 14.974], [-4.525, 3.544, 15.014], [-4.892, 1.209, 15.031], [-8.547, 2.136, 15.001], [-6.276, -0.976, 15.287], [-2.261, 0.413, 15.325], [-2.413, 3.936, 15.487], [-6.416, 2.559, 15.513], [-9.936, 2.882, 16.45], [-5.914, 4.27, 16.5], [-2.911, 2.275, 16.638], [-6.902, 0.883, 16.646], [-3.806, 4.671, 16.945], [-7.828, 3.275, 16.962], [-8.298, -1.297, 16.964], [-4.315, 0.079, 16.985], [-9.201, 1.098, 17.275], [-5.214, 2.478, 17.284], [-2.194, 0.49, 17.435], [-6.188, -0.9, 17.428], [-1.715, 2.197, 18.422], [-5.704, 0.814, 18.434], [-5.867, 4.349, 18.598], [-9.851, 2.968, 18.593], [-3.58, 1.228, 18.9], [-7.562, -0.162, 18.903], [-3.278, 3.548, 18.922], [-7.271, 2.159, 18.931], [-0.994, 0.416, 19.227], [-4.984, -0.968, 19.242], [-5.158, 2.56, 19.391], [-9.124, 1.192, 19.406], [-4.666, 4.275, 20.37], [-8.653, 2.893, 20.396], [-5.65, 0.897, 20.553], [-1.64, 2.294, 20.536], [-6.531, 3.3, 20.856], [-10.505, 1.918, 20.863], [-3.056, 0.096, 20.865], [-7.021, -1.275, 20.89], [-3.952, 2.479, 21.16], [-7.938, 1.122, 21.217], [-4.918, -0.876, 21.372], [-0.909, 0.5, 21.347]]}, "structure_relaxed_in_r2scan": {"lattice_angstrom": [[-3.188, 5.523, 0.0], [-7.971, -2.761, 0.0], [-3.124, 1.369, 37.989]], "species": ["B", "B", "Ni", "Ni", "Ni", "Ni", "Ni", "Ni", "Ni", "Ni", "B", "B", "B", "B", "Ni", "Ni", "Ni", "Ni", "Ni", "Ni", "Ni", "Ni", "Ni", "B", "B", "B", "N", "N", "N", "N", "N", "N", "Ga", "Ga", "Ga", "Ga", "Ga", "Ga", "N", "N", "N", "N", "N", "N", "Ga", "Ga", "Ga", "Ga", "Ga", "Ga", "N", "N", "N", "N", "N", "N", "Ga", "Ga", "Ga", "Ga", "Ga", "Ga", "N", "N", "N", "N", "N", "N", "Ga", "Ga", "Ga", "Ga", "Ga", "Ga", "N", "N", "N", "N", "N", "N", "Ga", "Ga", "Ga", "Ga", "Ga", "Ga", "N", "N", "N", "N", "N", "N", "Ga", "Ga", "Ga", "Ga", "Ga", "Ga", "N", "N", "N", "N", "N", "N", "Ga", "Ga", "Ga", "Ga", "Ga", "Ga", "N", "N", "N", "N", "N", "N", "Ga", "Ga", "Ga", "Ga", "Ga", "Ga", "N", "N", "N", "N", "N", "N", "Ga", "Ga", "Ga", "Ga", "Ga", "Ga", "Ni", "B", "Ni", "Ni", "Ni", "Ni", "Ni", "Ni", "B", "Ni", "B", "Ni", "B", "B", "Ni", "Ni", "Ni", "Ni", "Ni", "Ni", "Ni", "Ni", "B", "B", "B", "B", "Ni", "Ni", "Ni", "Ni", "Ni", "Ni", "Ni", "Ni", "B", "B", "B", "B", "Ni", "Ni", "Ni", "Ni", "Ni", "Ni", "Ni", "Ni", "B", "B", "B", "B", "Ni", "Ni", "Ni", "Ni", "Ni", "Ni", "Ni", "Ni", "B", "B"], "cartesian_positions_angstrom": [[-8.486, 3.576, -15.721], [-4.532, 4.973, -15.691], [-9.46, 0.226, -15.562], [-5.511, 1.63, -15.456], [-10.334, 2.644, -15.227], [-6.371, 4.007, -15.144], [-2.97, 0.794, -15.178], [-6.757, -0.501, -15.15], [-3.803, 3.214, -14.881], [-7.808, 1.8, -14.851], [-0.766, 1.164, -14.795], [-4.75, -0.048, -14.519], [-8.239, 0.121, -13.79], [-4.411, 1.616, -13.724], [-5.238, -1.764, -13.648], [-1.39, -0.434, -13.612], [-2.037, 1.94, -13.391], [-9.624, 1.598, -13.161], [-6.15, 2.801, -13.162], [-7.574, -1.66, -13.155], [-6.292, 0.361, -12.873], [-3.614, 0.068, -12.744], [-3.917, 3.085, -12.397], [-7.984, 2.599, -12.164], [-3.2, 5.078, -12.029], [-1.906, 2.988, -11.838], [-6.376, 0.017, -10.842], [-3.213, 0.001, -10.756], [-7.977, 2.713, -10.722], [-4.732, 2.798, -10.634], [-3.2, 5.48, -10.628], [-9.555, 0.01, -10.492], [-4.797, -0.885, -10.164], [-6.305, 1.816, -10.136], [-7.891, -0.905, -10.096], [-4.883, 4.6, -10.03], [-3.243, 1.766, -9.999], [-9.549, 1.876, -9.918], [-4.789, -0.929, -8.162], [-6.371, 1.838, -8.146], [-7.953, -0.926, -8.13], [-4.794, 4.614, -8.076], [-3.186, 1.829, -8.058], [-9.558, 1.85, -8.026], [-6.366, 0.001, -7.481], [-4.787, 2.763, -7.463], [-9.551, -0.02, -7.452], [-7.94, 2.775, -7.458], [-3.209, -0.013, -7.446], [-0.015, 0.012, -7.438], [-6.375, -0.0, -5.524], [-7.963, 2.764, -5.511], [-3.197, -0.005, -5.501], [-4.785, 2.761, -5.51], [-0.003, 0.002, -5.498], [-1.589, 2.756, -5.506], [-7.966, -0.918, -4.863], [-9.562, 1.84, -4.871], [-4.787, -0.921, -4.862], [-6.374, 1.838, -4.866], [-4.788, 4.599, -4.864], [-3.19, 1.839, -4.868], [-7.971, -0.92, -2.917], [-9.565, 1.841, -2.917], [-4.783, -0.92, -2.917], [-6.377, 1.841, -2.917], [-4.783, 4.602, -2.917], [-3.188, 1.841, -2.917], [-6.377, 0.0, -2.277], [-7.971, 2.761, -2.277], [-3.188, 0.0, -2.277], [-4.783, 2.761, -2.277], [0.0, 0.0, -2.277], [-1.594, 2.761, -2.277], [-6.377, 0.0, -0.32], [-7.971, 2.761, -0.32], [-3.188, 0.0, -0.32], [-4.783, 2.761, -0.32], [0.0, 0.0, -0.32], [-1.594, 2.761, -0.32], [-7.971, -0.92, 0.32], [-9.565, 1.841, 0.32], [-4.783, -0.92, 0.32], [-6.377, 1.841, 0.32], [-4.783, 4.602, 0.32], [-3.188, 1.841, 0.32], [-7.971, -0.92, 2.277], [-9.565, 1.841, 2.277], [-4.783, -0.92, 2.277], [-6.377, 1.841, 2.277], [-4.783, 4.602, 2.277], [-3.188, 1.841, 2.277], [-6.377, 0.0, 2.917], [-7.971, 2.761, 2.917], [-3.188, 0.0, 2.917], [-4.783, 2.761, 2.917], [0.0, 0.0, 2.917], [-1.594, 2.761, 2.917], [-6.38, 0.003, 4.87], [-7.974, 2.765, 4.867], [-3.186, 0.003, 4.873], [-4.784, 2.77, 4.868], [-0.004, 0.005, 4.872], [-1.595, 2.769, 4.875], [-7.974, -0.918, 5.511], [-9.569, 1.854, 5.508], [-4.784, -0.918, 5.505], [-6.378, 1.847, 5.501], [-4.781, 4.606, 5.52], [-3.194, 1.847, 5.504], [-6.375, 1.853, 7.446], [-4.784, -0.917, 7.453], [-3.195, 1.854, 7.453], [-9.57, 1.869, 7.466], [-7.975, -0.913, 7.473], [-4.774, 4.61, 7.487], [-6.371, 0.02, 8.084], [-1.606, 2.787, 8.071], [-7.968, -2.747, 8.126], [-3.196, 0.013, 8.088], [-7.959, 2.766, 8.11], [-4.79, 2.757, 8.118], [-3.22, 0.021, 10.022], [-6.376, 0.022, 10.025], [-9.592, 0.053, 10.009], [-7.935, 2.759, 10.048], [-4.795, 2.75, 10.079], [-0.004, 0.02, 10.134], [-7.995, -0.799, 10.67], [-4.809, -0.921, 10.701], [-4.865, 4.586, 10.712], [-3.158, 1.847, 10.727], [-9.488, 1.841, 10.812], [-6.37, 1.825, 10.869], [-7.979, -2.587, 12.213], [-4.023, -1.216, 12.824], [-8.064, 0.708, 12.795], [-4.171, 2.25, 12.865], [-5.561, 0.133, 12.98], [-8.91, 3.254, 12.984], [-1.826, 1.502, 12.995], [-5.261, 4.625, 13.076], [-7.36, -1.041, 13.438], [-6.487, 2.473, 13.375], [-3.53, 0.459, 13.521], [-2.391, 3.81, 13.437], [-2.989, 2.196, 14.534], [-6.93, 0.783, 14.508], [-7.927, -2.593, 14.644], [-3.945, -1.221, 14.808], [-8.783, -0.247, 14.964], [-4.543, 3.522, 15.01], [-4.874, 1.178, 15.032], [-8.54, 2.105, 14.993], [-6.249, -1.004, 15.3], [-2.258, 0.404, 15.319], [-2.416, 3.912, 15.488], [-6.421, 2.522, 15.51], [-9.928, 2.861, 16.449], [-5.904, 4.261, 16.503], [-2.916, 2.261, 16.634], [-6.907, 0.861, 16.631], [-3.812, 4.666, 16.926], [-7.833, 3.263, 16.949], [-8.297, -1.307, 16.971], [-4.308, 0.058, 16.994], [-9.206, 1.085, 17.27], [-5.223, 2.462, 17.27], [-2.198, 0.482, 17.444], [-6.191, -0.909, 17.44], [-1.714, 2.193, 18.411], [-5.699, 0.808, 18.423], [-5.867, 4.335, 18.589], [-9.854, 2.959, 18.579], [-3.582, 1.216, 18.897], [-7.557, -0.171, 18.903], [-3.292, 3.533, 18.908], [-7.282, 2.147, 18.918], [-1.001, 0.411, 19.219], [-4.994, -0.978, 19.241], [-5.17, 2.544, 19.384], [-9.14, 1.179, 19.394], [-4.661, 4.269, 20.352], [-8.652, 2.888, 20.376], [-5.657, 0.891, 20.539], [-1.646, 2.292, 20.522], [-6.539, 3.293, 20.833], [-10.512, 1.916, 20.835], [-3.057, 0.083, 20.865], [-7.028, -1.285, 20.897], [-3.959, 2.476, 21.143], [-7.943, 1.126, 21.204], [-4.927, -0.877, 21.366], [-0.928, 0.5, 21.33]]}}, {"contact_face": "(110)", "contact_strains_percent": [4.8, 0.1], "area_angstrom2": 61.6, "formula": "B30Ga63N63Ni60", "electron_barrier_eV": 1.3, "hole_barrier_eV": 1.85, "interface_energy_J_per_m2": 2.01, "rough_electron_barrier_at_the_opposite_face_eV": 0.28, "k_mesh": [4, 4, 1], "largest_force_eV_per_angstrom": 0.05, "relaxation_settled": true, "thickest_mixed_layer_angstrom": 0.0, "contact_atoms": 90, "contact_atoms_over_3.6_angstrom_from_the_semiconductors": 60, "structure_from_the_learned_potential": {"lattice_angstrom": [[-1.594, 8.284, 0.0], [-6.377, -5.523, 0.0], [1.115, 0.992, 36.822]], "species": ["Ni", "Ni", "Ni", "Ni", "Ni", "Ni", "Ni", "Ni", "Ni", "Ni", "Ni", "Ni", "Ni", "Ni", "Ni", "Ni", "B", "B", "B", "B", "B", "N", "N", "N", "N", "N", "N", "N", "Ga", "Ga", "Ga", "Ga", "Ga", "Ga", "Ga", "N", "N", "N", "N", "N", "N", "N", "Ga", "Ga", "Ga", "Ga", "Ga", "Ga", "Ga", "N", "N", "N", "N", "N", "N", "N", "Ga", "Ga", "Ga", "Ga", "Ga", "Ga", "Ga", "N", "N", "N", "N", "N", "N", "N", "Ga", "Ga", "Ga", "Ga", "Ga", "Ga", "Ga", "N", "N", "N", "N", "N", "N", "N", "Ga", "Ga", "Ga", "Ga", "Ga", "Ga", "Ga", "N", "N", "N", "N", "N", "N", "N", "Ga", "Ga", "Ga", "Ga", "Ga", "Ga", "Ga", "N", "N", "N", "N", "N", "N", "N", "Ga", "Ga", "Ga", "Ga", "Ga", "Ga", "Ga", "N", "N", "N", "N", "N", "N", "N", "Ga", "Ga", "Ga", "Ga", "Ga", "Ga", "Ga", "N", "N", "N", "N", "N", "N", "N", "Ga", "Ga", "Ga", "Ga", "Ga", "Ga", "Ga", "B", "Ni", "Ni", "Ni", "Ni", "Ni", "Ni", "Ni", "Ni", "Ni", "Ni", "Ni", "Ni", "B", "B", "B", "B", "B", "B", "B", "B", "Ni", "Ni", "Ni", "Ni", "Ni", "Ni", "Ni", "Ni", "Ni", "Ni", "Ni", "Ni", "Ni", "Ni", "Ni", "Ni", "B", "B", "B", "B", "B", "B", "B", "B", "Ni", "Ni", "Ni", "Ni", "Ni", "Ni", "Ni", "Ni", "Ni", "Ni", "Ni", "Ni", "Ni", "Ni", "Ni", "Ni", "B", "B", "B", "B", "B", "B", "B", "B"], "cartesian_positions_angstrom": [[-4.361, 4.826, -14.965], [-6.75, -2.054, -14.943], [-7.543, 2.101, -14.849], [-3.569, 0.669, -14.847], [-5.889, 0.231, -13.836], [-5.207, 2.538, -13.825], [-1.958, -1.21, -13.772], [-1.19, 1.223, -13.758], [-5.192, -3.897, -13.766], [-4.325, -1.624, -13.766], [-1.865, 5.27, -13.709], [-2.861, 3.028, -13.7], [-4.415, 4.807, -12.698], [-6.677, -2.044, -12.674], [-7.779, 1.89, -12.479], [-3.376, 0.906, -12.47], [-4.732, -2.773, -12.174], [-2.812, 5.951, -12.152], [-1.93, 2.328, -12.134], [-6.764, 0.1, -12.114], [-4.394, 2.739, -12.078], [-3.187, 5.549, -10.777], [-1.574, 2.726, -10.75], [-4.781, -2.752, -10.711], [-7.941, 2.716, -10.707], [-3.214, 0.043, -10.7], [-6.43, -0.006, -10.696], [-4.714, 2.773, -10.65], [-6.357, -3.764, -10.103], [-4.763, -0.879, -10.098], [-1.613, -0.829, -10.086], [-6.38, 1.865, -10.042], [-4.776, 4.626, -10.033], [-1.629, 4.566, -10.032], [-3.179, 1.784, -9.936], [-6.373, -3.684, -8.148], [-4.791, -0.919, -8.141], [-4.774, 4.613, -8.119], [-1.601, -0.922, -8.124], [-1.604, 4.591, -8.118], [-6.354, 1.843, -8.105], [-3.176, 1.849, -8.038], [-1.594, 8.281, -7.469], [-4.792, -2.754, -7.469], [-6.371, 0.001, -7.461], [-3.193, -0.018, -7.443], [-3.185, 5.538, -7.447], [-4.781, 2.773, -7.427], [-1.57, 2.756, -7.432], [-4.782, -2.761, -5.529], [-6.378, -0.001, -5.524], [-3.191, -0.005, -5.508], [-4.783, 2.768, -5.502], [0.0, 0.001, -5.525], [-1.585, 2.762, -5.505], [-3.185, 5.523, -5.516], [-6.369, -3.685, -4.859], [-1.591, 4.604, -4.858], [-4.785, -0.922, -4.86], [-6.379, 1.841, -4.861], [-1.591, -0.918, -4.86], [-3.186, 1.84, -4.859], [-4.782, 4.609, -4.858], [-6.377, -3.682, -2.917], [-1.594, 4.602, -2.917], [-4.783, -0.92, -2.917], [-6.377, 1.841, -2.917], [-1.594, -0.92, -2.917], [-3.188, 1.841, -2.917], [-4.783, 4.602, -2.917], [-4.783, -2.761, -2.277], [-6.377, 0.0, -2.277], [-3.188, 0.0, -2.277], [-4.783, 2.761, -2.277], [0.0, 0.0, -2.277], [-1.594, 2.761, -2.277], [-3.188, 5.522, -2.277], [-4.783, -2.761, -0.32], [-6.377, 0.0, -0.32], [-3.188, 0.0, -0.32], [-4.783, 2.761, -0.32], [0.0, 0.0, -0.32], [-1.594, 2.761, -0.32], [-3.188, 5.522, -0.32], [-6.377, -3.682, 0.32], [-1.594, 4.602, 0.32], [-4.783, -0.92, 0.32], [-6.377, 1.841, 0.32], [-1.594, -0.92, 0.32], [-3.188, 1.841, 0.32], [-4.783, 4.602, 0.32], [-6.377, -3.682, 2.277], [-1.594, 4.602, 2.277], [-4.783, -0.92, 2.277], [-6.377, 1.841, 2.277], [-1.594, -0.92, 2.277], [-3.188, 1.841, 2.277], [-4.783, 4.602, 2.277], [-4.783, -2.761, 2.917], [-6.377, 0.0, 2.917], [-3.188, 0.0, 2.917], [-4.783, 2.761, 2.917], [0.0, 0.0, 2.917], [-1.594, 2.761, 2.917], [-3.188, 5.522, 2.917], [-4.785, -2.759, 4.877], [-6.373, -0.003, 4.875], [-3.189, -0.003, 4.878], [-4.78, 2.759, 4.876], [-0.008, -0.003, 4.872], [-1.601, 2.758, 4.876], [-3.19, 5.528, 4.874], [-6.38, -3.685, 5.497], [-1.596, 4.604, 5.497], [-4.779, -0.919, 5.515], [-6.382, 1.842, 5.491], [-1.598, -0.919, 5.518], [-3.19, 1.833, 5.513], [-4.782, 4.605, 5.498], [-6.387, 1.846, 7.44], [-6.388, -3.691, 7.45], [-4.783, 4.608, 7.454], [-1.594, 4.608, 7.451], [-3.192, 1.822, 7.49], [-4.774, -0.916, 7.49], [-1.602, -0.919, 7.492], [-3.183, -0.011, 8.132], [-1.591, 2.769, 8.071], [-4.799, 2.764, 8.057], [-4.797, -2.774, 8.071], [-3.188, 5.517, 8.099], [-6.382, 0.018, 8.077], [-7.968, 2.759, 8.101], [-4.812, 2.787, 10.0], [-4.844, -2.812, 10.012], [-1.581, 2.792, 10.02], [-3.195, 5.485, 10.063], [-6.384, 0.052, 10.018], [-7.943, 2.742, 10.063], [-3.129, -0.061, 10.174], [-3.194, 2.088, 10.735], [-5.027, -1.071, 10.758], [-1.387, -1.05, 10.883], [-1.574, 4.616, 10.77], [-4.842, 4.621, 10.718], [-6.404, -3.712, 10.76], [-6.329, 1.838, 10.81], [-3.266, 0.039, 11.614], [0.383, 0.082, 12.771], [-1.224, 1.947, 12.875], [-5.192, 3.289, 12.826], [-1.98, 6.013, 12.879], [-3.553, 1.469, 12.938], [-2.774, -2.714, 12.894], [-6.74, -1.303, 12.873], [-4.397, -0.824, 12.993], [-1.978, -0.412, 13.351], [-6.029, 1.027, 13.769], [-5.229, -3.151, 13.773], [-2.799, 3.76, 13.82], [-0.429, 0.981, 14.435], [-1.638, 7.28, 14.435], [-0.828, 3.085, 14.485], [-4.829, 4.416, 14.465], [-1.206, 5.09, 14.491], [-4.451, 2.4, 14.523], [-3.635, -1.899, 14.512], [-4.139, 0.436, 14.575], [-6.42, 3.076, 15.044], [-2.406, 1.614, 15.051], [-3.222, 5.918, 15.027], [-5.616, -1.06, 15.075], [-4.042, -2.93, 16.211], [-0.858, -0.15, 16.15], [-4.861, 1.248, 16.263], [-1.63, 3.989, 16.208], [-3.256, -0.612, 16.136], [-0.057, 2.139, 16.181], [-4.019, 3.539, 16.195], [-0.864, 6.298, 16.164], [-3.246, 5.832, 17.362], [-6.446, 3.071, 17.373], [-2.443, 1.692, 17.382], [-5.64, -1.073, 17.396], [-3.646, -1.759, 17.901], [-0.463, 0.992, 17.916], [-4.434, 2.415, 17.931], [-1.252, 5.16, 17.912], [-4.832, 4.443, 17.92], [-1.661, 7.22, 17.904], [-4.037, 0.288, 17.916], [-0.848, 3.047, 17.923], [-5.241, -3.146, 18.466], [-2.052, -0.386, 18.449], [-6.056, 1.001, 18.465], [-2.834, 3.768, 18.462], [-5.247, 3.297, 19.636], [-2.04, 6.064, 19.633], [-4.433, -0.843, 19.632], [-1.245, 1.916, 19.66], [-2.855, -2.688, 19.628], [0.329, 0.078, 19.656], [-3.644, 1.46, 19.633], [-0.47, 4.215, 19.644], [-2.831, 3.728, 20.795], [-6.047, 1.024, 20.794], [-2.038, -0.37, 20.797], [-5.254, -3.154, 20.807], [-4.871, 4.465, 21.336], [-1.628, 7.197, 21.381], [-4.009, 0.28, 21.331], [-0.881, 3.082, 21.392], [-4.444, 2.385, 21.326], [-1.253, 5.14, 21.377], [-3.647, -1.766, 21.363], [-0.458, 1.001, 21.398]]}, "structure_relaxed_in_r2scan": {"lattice_angstrom": [[-1.594, 8.284, 0.0], [-6.377, -5.523, 0.0], [1.137, 0.987, 36.793]], "species": ["Ni", "Ni", "Ni", "Ni", "Ni", "Ni", "Ni", "Ni", "Ni", "Ni", "Ni", "Ni", "Ni", "Ni", "Ni", "Ni", "B", "B", "B", "B", "B", "N", "N", "N", "N", "N", "N", "N", "Ga", "Ga", "Ga", "Ga", "Ga", "Ga", "Ga", "N", "N", "N", "N", "N", "N", "N", "Ga", "Ga", "Ga", "Ga", "Ga", "Ga", "Ga", "N", "N", "N", "N", "N", "N", "N", "Ga", "Ga", "Ga", "Ga", "Ga", "Ga", "Ga", "N", "N", "N", "N", "N", "N", "N", "Ga", "Ga", "Ga", "Ga", "Ga", "Ga", "Ga", "N", "N", "N", "N", "N", "N", "N", "Ga", "Ga", "Ga", "Ga", "Ga", "Ga", "Ga", "N", "N", "N", "N", "N", "N", "N", "Ga", "Ga", "Ga", "Ga", "Ga", "Ga", "Ga", "N", "N", "N", "N", "N", "N", "N", "Ga", "Ga", "Ga", "Ga", "Ga", "Ga", "Ga", "N", "N", "N", "N", "N", "N", "N", "Ga", "Ga", "Ga", "Ga", "Ga", "Ga", "Ga", "N", "N", "N", "N", "N", "N", "N", "Ga", "Ga", "Ga", "Ga", "Ga", "Ga", "Ga", "B", "Ni", "Ni", "Ni", "Ni", "Ni", "Ni", "Ni", "Ni", "Ni", "Ni", "Ni", "Ni", "B", "B", "B", "B", "B", "B", "B", "B", "Ni", "Ni", "Ni", "Ni", "Ni", "Ni", "Ni", "Ni", "Ni", "Ni", "Ni", "Ni", "Ni", "Ni", "Ni", "Ni", "B", "B", "B", "B", "B", "B", "B", "B", "Ni", "Ni", "Ni", "Ni", "Ni", "Ni", "Ni", "Ni", "Ni", "Ni", "Ni", "Ni", "Ni", "Ni", "Ni", "Ni", "B", "B", "B", "B", "B", "B", "B", "B"], "cartesian_positions_angstrom": [[-4.342, 4.826, -14.979], [-6.761, -2.073, -14.972], [-7.556, 2.086, -14.842], [-3.548, 0.671, -14.841], [-5.902, 0.234, -13.841], [-5.183, 2.526, -13.828], [-1.984, -1.214, -13.755], [-1.163, 1.207, -13.736], [-5.174, -3.91, -13.794], [-4.338, -1.624, -13.791], [-1.891, 5.276, -13.703], [-2.833, 3.013, -13.703], [-4.466, 4.774, -12.743], [-6.651, -2.025, -12.746], [-7.794, 1.877, -12.494], [-3.353, 0.908, -12.488], [-4.754, -2.768, -12.198], [-2.883, 5.928, -12.148], [-1.865, 2.354, -12.129], [-6.76, 0.058, -12.128], [-4.411, 2.717, -12.085], [-3.164, 5.577, -10.727], [-1.611, 2.7, -10.696], [-4.786, -2.752, -10.722], [-7.943, 2.71, -10.673], [-3.221, 0.058, -10.664], [-6.434, -0.014, -10.694], [-4.721, 2.771, -10.649], [-6.361, -3.763, -10.112], [-4.768, -0.882, -10.114], [-1.617, -0.821, -10.082], [-6.382, 1.858, -10.055], [-4.77, 4.634, -10.067], [-1.628, 4.559, -10.038], [-3.192, 1.791, -9.923], [-6.372, -3.684, -8.136], [-4.794, -0.922, -8.135], [-4.776, 4.613, -8.126], [-1.605, -0.916, -8.102], [-1.602, 4.59, -8.107], [-6.355, 1.84, -8.098], [-3.183, 1.85, -8.012], [-1.594, 8.28, -7.478], [-4.79, -2.755, -7.481], [-6.372, -0.002, -7.467], [-3.199, -0.018, -7.446], [-3.188, 5.536, -7.461], [-4.786, 2.777, -7.435], [-1.57, 2.755, -7.436], [-4.781, -2.761, -5.526], [-6.378, -0.001, -5.517], [-3.194, -0.005, -5.5], [-4.785, 2.77, -5.496], [0.001, 0.0, -5.52], [-1.584, 2.761, -5.497], [-3.187, 5.522, -5.513], [-6.369, -3.686, -4.865], [-1.593, 4.604, -4.863], [-4.787, -0.923, -4.865], [-6.38, 1.841, -4.867], [-1.593, -0.919, -4.867], [-3.188, 1.84, -4.866], [-4.783, 4.609, -4.863], [-6.377, -3.682, -2.917], [-1.594, 4.602, -2.917], [-4.783, -0.92, -2.917], [-6.377, 1.841, -2.917], [-1.594, -0.92, -2.917], [-3.188, 1.841, -2.917], [-4.783, 4.602, -2.917], [-4.783, -2.761, -2.277], [-6.377, 0.0, -2.277], [-3.188, 0.0, -2.277], [-4.783, 2.761, -2.277], [0.0, 0.0, -2.277], [-1.594, 2.761, -2.277], [-3.188, 5.522, -2.277], [-4.783, -2.761, -0.32], [-6.377, 0.0, -0.32], [-3.188, 0.0, -0.32], [-4.783, 2.761, -0.32], [0.0, 0.0, -0.32], [-1.594, 2.761, -0.32], [-3.188, 5.522, -0.32], [-6.377, -3.682, 0.32], [-1.594, 4.602, 0.32], [-4.783, -0.92, 0.32], [-6.377, 1.841, 0.32], [-1.594, -0.92, 0.32], [-3.188, 1.841, 0.32], [-4.783, 4.602, 0.32], [-6.377, -3.682, 2.277], [-1.594, 4.602, 2.277], [-4.783, -0.92, 2.277], [-6.377, 1.841, 2.277], [-1.594, -0.92, 2.277], [-3.188, 1.841, 2.277], [-4.783, 4.602, 2.277], [-4.783, -2.761, 2.917], [-6.377, 0.0, 2.917], [-3.188, 0.0, 2.917], [-4.783, 2.761, 2.917], [0.0, 0.0, 2.917], [-1.594, 2.761, 2.917], [-3.188, 5.522, 2.917], [-4.789, -2.754, 4.867], [-6.375, 0.003, 4.866], [-3.191, 0.003, 4.868], [-4.781, 2.765, 4.866], [-0.01, 0.0, 4.861], [-1.606, 2.763, 4.866], [-3.193, 5.533, 4.863], [-6.386, -3.682, 5.5], [-1.6, 4.609, 5.499], [-4.781, -0.913, 5.521], [-6.383, 1.849, 5.497], [-1.602, -0.914, 5.521], [-3.194, 1.836, 5.523], [-4.786, 4.609, 5.503], [-6.386, 1.859, 7.434], [-6.397, -3.687, 7.44], [-4.79, 4.615, 7.445], [-1.602, 4.618, 7.438], [-3.198, 1.829, 7.486], [-4.778, -0.909, 7.483], [-1.606, -0.91, 7.479], [-3.185, -0.006, 8.153], [-1.596, 2.78, 8.082], [-4.8, 2.775, 8.084], [-4.807, -2.77, 8.08], [-3.195, 5.528, 8.104], [-6.389, 0.027, 8.082], [-7.973, 2.763, 8.112], [-4.797, 2.805, 10.018], [-4.863, -2.823, 10.002], [-1.562, 2.829, 10.013], [-3.211, 5.499, 10.046], [-6.404, 0.07, 10.0], [-7.941, 2.733, 10.056], [-3.077, -0.03, 10.145], [-3.161, 2.158, 10.787], [-5.163, -1.131, 10.817], [-1.378, -1.053, 10.926], [-1.598, 4.652, 10.792], [-4.852, 4.648, 10.738], [-6.42, -3.735, 10.783], [-6.32, 1.847, 10.826], [-3.389, 0.061, 11.511], [0.375, 0.048, 12.777], [-1.217, 1.9, 12.889], [-5.18, 3.266, 12.842], [-1.993, 6.013, 12.886], [-3.556, 1.429, 12.918], [-2.764, -2.716, 12.916], [-6.754, -1.32, 12.874], [-4.381, -0.846, 12.938], [-1.973, -0.424, 13.637], [-6.009, 1.002, 13.771], [-5.206, -3.17, 13.755], [-2.793, 3.732, 13.785], [-0.404, 0.961, 14.462], [-1.612, 7.238, 14.471], [-0.807, 3.055, 14.495], [-4.811, 4.412, 14.476], [-1.197, 5.088, 14.504], [-4.415, 2.339, 14.524], [-3.59, -1.789, 14.53], [-4.032, 0.323, 14.564], [-6.401, 3.058, 15.034], [-2.39, 1.64, 15.058], [-3.197, 5.83, 15.053], [-5.602, -1.088, 15.054], [-4.017, -2.937, 16.174], [-0.819, -0.173, 16.169], [-4.826, 1.212, 16.222], [-1.61, 3.966, 16.189], [-3.2, -0.623, 16.196], [-0.027, 2.127, 16.177], [-4.005, 3.517, 16.172], [-0.826, 6.276, 16.166], [-3.222, 5.814, 17.365], [-6.408, 3.05, 17.356], [-2.419, 1.674, 17.373], [-5.606, -1.089, 17.374], [-3.618, -1.792, 17.896], [-0.43, 0.98, 17.904], [-4.41, 2.38, 17.907], [-1.222, 5.135, 17.899], [-4.809, 4.435, 17.899], [-1.62, 7.194, 17.903], [-4.012, 0.29, 17.912], [-0.823, 3.044, 17.91], [-5.217, -3.166, 18.436], [-2.01, -0.399, 18.44], [-6.022, 0.982, 18.449], [-2.81, 3.751, 18.438], [-5.22, 3.281, 19.604], [-2.011, 6.049, 19.619], [-4.408, -0.857, 19.606], [-1.217, 1.901, 19.634], [-2.828, -2.703, 19.607], [0.36, 0.062, 19.632], [-3.616, 1.449, 19.616], [-0.445, 4.202, 19.621], [-2.808, 3.713, 20.776], [-6.024, 1.014, 20.78], [-2.026, -0.373, 20.775], [-5.219, -3.181, 20.775], [-4.84, 4.435, 21.292], [-1.61, 7.205, 21.351], [-3.99, 0.276, 21.294], [-0.844, 3.045, 21.359], [-4.42, 2.38, 21.29], [-1.224, 5.128, 21.345], [-3.62, -1.78, 21.311], [-0.433, 0.986, 21.365]]}}, {"contact_face": "(112)", "contact_strains_percent": [4.8, 3.6], "area_angstrom2": 61.6, "formula": "B27Ga63N63Ni54", "electron_barrier_eV": 1.26, "hole_barrier_eV": 1.89, "interface_energy_J_per_m2": 2.05, "rough_electron_barrier_at_the_opposite_face_eV": 1.19, "k_mesh": [4, 4, 1], "largest_force_eV_per_angstrom": 0.103, "relaxation_settled": true, "thickest_mixed_layer_angstrom": 0.0, "contact_atoms": 81, "contact_atoms_over_3.6_angstrom_from_the_semiconductors": 49, "structure_from_the_learned_potential": {"lattice_angstrom": [[-1.594, 8.284, 0.0], [-6.377, -5.523, 0.0], [1.386, 2.651, 35.634]], "species": ["Ni", "Ni", "Ni", "Ni", "B", "B", "B", "B", "Ni", "Ni", "Ni", "Ni", "Ni", "Ni", "Ni", "Ni", "Ni", "Ni", "Ni", "B", "B", "B", "N", "N", "N", "N", "N", "N", "N", "Ga", "Ga", "Ga", "Ga", "Ga", "Ga", "Ga", "N", "N", "N", "N", "N", "N", "N", "Ga", "Ga", "Ga", "Ga", "Ga", "Ga", "Ga", "N", "N", "N", "N", "N", "N", "N", "Ga", "Ga", "Ga", "Ga", "Ga", "Ga", "Ga", "N", "N", "N", "N", "N", "N", "N", "Ga", "Ga", "Ga", "Ga", "Ga", "Ga", "Ga", "N", "N", "N", "N", "N", "N", "N", "Ga", "Ga", "Ga", "Ga", "Ga", "Ga", "Ga", "N", "N", "N", "N", "N", "N", "N", "Ga", "Ga", "Ga", "Ga", "Ga", "Ga", "Ga", "N", "N", "N", "N", "N", "N", "N", "Ga", "Ga", "Ga", "Ga", "Ga", "Ga", "Ga", "N", "N", "N", "N", "N", "N", "N", "Ga", "Ga", "Ga", "Ga", "Ga", "Ga", "Ga", "N", "N", "N", "N", "N", "N", "N", "Ga", "Ga", "Ga", "Ga", "Ga", "Ga", "Ga", "Ni", "Ni", "Ni", "Ni", "Ni", "Ni", "Ni", "B", "B", "B", "B", "Ni", "Ni", "Ni", "Ni", "B", "B", "Ni", "B", "Ni", "Ni", "B", "Ni", "Ni", "Ni", "Ni", "Ni", "B", "B", "Ni", "Ni", "Ni", "Ni", "B", "B", "Ni", "Ni", "Ni", "Ni", "B", "B", "Ni", "Ni", "Ni", "Ni", "B", "B", "Ni", "Ni", "Ni", "Ni", "B", "B", "Ni", "Ni", "Ni", "Ni", "B", "B"], "cartesian_positions_angstrom": [[-4.83, -1.0, -15.236], [-1.684, 1.807, -15.024], [-3.301, 5.16, -14.502], [-6.436, 2.282, -14.471], [-5.993, 0.236, -14.148], [-3.727, -2.377, -13.944], [-2.893, 3.166, -13.902], [-0.557, 0.481, -13.901], [-2.525, -0.374, -13.907], [-5.745, -3.264, -13.915], [-0.989, 4.134, -13.894], [-4.116, 1.487, -13.503], [-1.972, 6.777, -13.412], [-5.002, 3.879, -13.393], [-4.816, -1.021, -12.916], [-1.716, 2.013, -12.668], [-4.1, 6.043, -12.364], [-6.252, 0.88, -12.367], [-7.247, 3.171, -12.322], [-4.587, -3.051, -12.236], [-3.267, 0.167, -12.143], [-5.062, 2.524, -11.99], [-1.599, 2.716, -10.81], [-4.757, -2.784, -10.783], [-3.179, 0.037, -10.711], [-3.23, 5.534, -10.724], [-6.366, 0.024, -10.668], [-4.788, 2.73, -10.593], [-7.927, 2.783, -10.59], [-1.614, 4.58, -10.25], [-1.532, -0.93, -10.086], [-6.418, -3.659, -10.068], [-4.81, -0.912, -10.063], [-3.124, 1.883, -10.017], [-4.74, 4.604, -10.014], [-6.422, 1.813, -9.902], [-1.598, 4.596, -8.192], [-4.773, -0.932, -8.127], [-1.594, -0.91, -8.122], [-6.37, -3.656, -8.109], [-3.182, 1.842, -8.088], [-4.784, 4.595, -8.086], [-6.374, 1.836, -8.002], [-3.165, 5.524, -7.488], [-6.395, -0.034, -7.467], [-1.588, 2.789, -7.468], [-0.015, 0.023, -7.447], [-3.183, -0.006, -7.46], [-4.778, -2.762, -7.446], [-4.771, 2.76, -7.421], [-4.779, -2.76, -5.507], [-6.378, -0.012, -5.516], [-3.19, -0.002, -5.515], [-4.776, 2.763, -5.489], [-0.006, 0.007, -5.503], [-1.593, 2.766, -5.517], [-3.182, 5.524, -5.529], [-6.377, -3.676, -4.864], [-1.596, 4.602, -4.864], [-4.783, -0.919, -4.864], [-6.379, 1.837, -4.871], [-1.594, -0.923, -4.868], [-3.181, 1.84, -4.864], [-4.774, 4.608, -4.865], [-6.377, -3.682, -2.917], [-1.594, 4.602, -2.917], [-4.783, -0.92, -2.917], [-6.377, 1.841, -2.917], [-1.594, -0.92, -2.917], [-3.188, 1.841, -2.917], [-4.783, 4.602, -2.917], [-4.783, -2.761, -2.277], [-6.377, 0.0, -2.277], [-3.188, 0.0, -2.277], [-4.783, 2.761, -2.277], [0.0, 0.0, -2.277], [-1.594, 2.761, -2.277], [-3.188, 5.522, -2.277], [-4.783, -2.761, -0.32], [-6.377, 0.0, -0.32], [-3.188, 0.0, -0.32], [-4.783, 2.761, -0.32], [0.0, 0.0, -0.32], [-1.594, 2.761, -0.32], [-3.188, 5.522, -0.32], [-6.377, -3.682, 0.32], [-1.594, 4.602, 0.32], [-4.783, -0.92, 0.32], [-6.377, 1.841, 0.32], [-1.594, -0.92, 0.32], [-3.188, 1.841, 0.32], [-4.783, 4.602, 0.32], [-6.377, -3.682, 2.277], [-1.594, 4.602, 2.277], [-4.783, -0.92, 2.277], [-6.377, 1.841, 2.277], [-1.594, -0.92, 2.277], [-3.188, 1.841, 2.277], [-4.783, 4.602, 2.277], [-4.783, -2.761, 2.917], [-6.377, 0.0, 2.917], [-3.188, 0.0, 2.917], [-4.783, 2.761, 2.917], [0.0, 0.0, 2.917], [-1.594, 2.761, 2.917], [-3.188, 5.522, 2.917], [-4.789, -2.765, 4.875], [-6.38, -0.001, 4.879], [-3.186, 0.0, 4.875], [-4.781, 2.758, 4.872], [-0.001, 0.004, 4.882], [-1.593, 2.76, 4.876], [-3.19, 5.522, 4.875], [-6.382, -3.678, 5.52], [-1.6, 4.598, 5.506], [-4.78, -0.923, 5.496], [-6.375, 1.844, 5.501], [-1.593, -0.922, 5.505], [-3.185, 1.843, 5.502], [-4.786, 4.6, 5.494], [-4.792, 4.597, 7.445], [-4.776, -0.927, 7.45], [-6.369, 1.846, 7.464], [-3.183, 1.847, 7.461], [-1.594, -0.924, 7.471], [-1.61, 4.594, 7.472], [-6.386, -3.676, 7.504], [-6.376, -0.008, 8.047], [-7.967, 2.752, 8.083], [-3.192, 0.012, 8.08], [-3.214, 5.513, 8.085], [-4.768, -2.761, 8.096], [-1.613, 2.765, 8.13], [-4.768, 2.771, 8.093], [-6.377, -0.024, 9.987], [-3.201, 0.012, 10.03], [-4.737, 2.777, 10.042], [-3.257, 5.495, 10.047], [-4.748, -2.757, 10.062], [-7.952, 2.743, 10.064], [-1.627, 2.77, 10.157], [-6.262, 1.781, 10.651], [-1.672, -0.97, 10.663], [-6.354, -3.632, 10.674], [-4.788, -0.931, 10.693], [-1.61, 4.708, 10.686], [-4.809, 4.568, 10.857], [-3.24, 1.8, 10.857], [-1.603, 8.179, 12.082], [-1.668, 3.144, 12.445], [-4.916, 0.505, 12.623], [-5.528, 3.015, 12.943], [-2.339, 5.813, 12.944], [-5.64, -3.349, 13.035], [-2.433, -0.566, 13.04], [-3.527, 3.844, 13.028], [-6.828, 1.234, 13.07], [-4.537, -1.441, 13.076], [-1.211, 1.184, 13.114], [-3.249, 1.821, 13.514], [-6.53, -0.9, 13.55], [-4.808, 5.324, 13.613], [-1.673, 8.061, 14.327], [-4.435, 3.244, 14.674], [-5.286, -2.217, 14.704], [-2.471, 4.16, 14.718], [-1.303, 5.988, 14.734], [-0.905, 2.333, 14.782], [-5.688, 1.423, 14.791], [-2.093, 0.474, 14.774], [-4.085, -0.424, 14.784], [-6.356, 4.031, 15.222], [-3.357, 6.601, 15.276], [-3.348, 1.821, 15.9], [-6.533, -0.938, 15.937], [-2.912, -0.302, 16.483], [-6.096, -3.03, 16.462], [-0.95, 0.647, 16.498], [-4.142, -2.107, 16.48], [-4.127, 4.345, 16.457], [-7.359, 1.537, 16.518], [-5.354, 2.551, 16.458], [-2.184, 5.27, 16.492], [-1.758, 3.19, 17.042], [-4.937, 0.436, 17.058], [-3.4, 6.58, 17.662], [-6.583, 3.83, 17.602], [-3.012, 4.487, 18.24], [-6.199, 1.716, 18.225], [-7.416, -0.094, 18.274], [-4.214, 2.672, 18.191], [-2.604, 0.842, 18.197], [-5.812, -1.928, 18.225], [-3.831, -0.99, 18.218], [-0.634, 1.776, 18.224], [-1.818, 7.988, 18.778], [-5.028, 5.222, 18.799], [-1.858, 3.116, 19.401], [-5.089, 0.282, 19.405], [-1.454, 1.016, 19.958], [-4.643, -1.779, 19.975], [-5.883, -3.577, 19.96], [-2.669, -0.825, 19.941], [-2.702, 5.54, 20.029], [-5.904, 2.835, 19.93], [-3.844, 3.748, 19.935], [-7.081, 1.014, 20.019]]}, "structure_relaxed_in_r2scan": {"lattice_angstrom": [[-1.594, 8.284, 0.0], [-6.377, -5.523, 0.0], [1.374, 2.644, 35.633]], "species": ["Ni", "Ni", "Ni", "Ni", "B", "B", "B", "B", "Ni", "Ni", "Ni", "Ni", "Ni", "Ni", "Ni", "Ni", "Ni", "Ni", "Ni", "B", "B", "B", "N", "N", "N", "N", "N", "N", "N", "Ga", "Ga", "Ga", "Ga", "Ga", "Ga", "Ga", "N", "N", "N", "N", "N", "N", "N", "Ga", "Ga", "Ga", "Ga", "Ga", "Ga", "Ga", "N", "N", "N", "N", "N", "N", "N", "Ga", "Ga", "Ga", "Ga", "Ga", "Ga", "Ga", "N", "N", "N", "N", "N", "N", "N", "Ga", "Ga", "Ga", "Ga", "Ga", "Ga", "Ga", "N", "N", "N", "N", "N", "N", "N", "Ga", "Ga", "Ga", "Ga", "Ga", "Ga", "Ga", "N", "N", "N", "N", "N", "N", "N", "Ga", "Ga", "Ga", "Ga", "Ga", "Ga", "Ga", "N", "N", "N", "N", "N", "N", "N", "Ga", "Ga", "Ga", "Ga", "Ga", "Ga", "Ga", "N", "N", "N", "N", "N", "N", "N", "Ga", "Ga", "Ga", "Ga", "Ga", "Ga", "Ga", "N", "N", "N", "N", "N", "N", "N", "Ga", "Ga", "Ga", "Ga", "Ga", "Ga", "Ga", "Ni", "Ni", "Ni", "Ni", "Ni", "Ni", "Ni", "B", "B", "B", "B", "Ni", "Ni", "Ni", "Ni", "B", "B", "Ni", "B", "Ni", "Ni", "B", "Ni", "Ni", "Ni", "Ni", "Ni", "B", "B", "Ni", "Ni", "Ni", "Ni", "B", "B", "Ni", "Ni", "Ni", "Ni", "B", "B", "Ni", "Ni", "Ni", "Ni", "B", "B", "Ni", "Ni", "Ni", "Ni", "B", "B", "Ni", "Ni", "Ni", "Ni", "B", "B"], "cartesian_positions_angstrom": [[-4.825, -0.994, -15.214], [-1.665, 1.814, -15.036], [-3.282, 5.126, -14.524], [-6.412, 2.29, -14.469], [-5.987, 0.24, -14.161], [-3.673, -2.348, -14.014], [-2.852, 3.164, -13.92], [-0.534, 0.482, -13.933], [-2.505, -0.366, -13.894], [-5.696, -3.245, -13.893], [-0.946, 4.116, -13.91], [-4.098, 1.51, -13.496], [-1.951, 6.75, -13.441], [-5.002, 3.902, -13.362], [-4.747, -1.016, -12.911], [-1.705, 1.964, -12.681], [-4.062, 5.996, -12.409], [-6.246, 0.858, -12.376], [-7.253, 3.173, -12.346], [-4.583, -3.003, -12.197], [-3.229, 0.223, -12.149], [-5.086, 2.515, -11.999], [-1.612, 2.712, -10.796], [-4.771, -2.786, -10.738], [-3.182, 0.045, -10.709], [-3.24, 5.541, -10.697], [-6.373, 0.029, -10.648], [-4.8, 2.73, -10.59], [-7.929, 2.785, -10.586], [-1.622, 4.58, -10.26], [-1.539, -0.925, -10.095], [-6.432, -3.659, -10.068], [-4.81, -0.908, -10.075], [-3.143, 1.888, -10.019], [-4.748, 4.601, -10.016], [-6.428, 1.816, -9.91], [-1.602, 4.594, -8.182], [-4.774, -0.93, -8.123], [-1.597, -0.909, -8.116], [-6.376, -3.66, -8.097], [-3.19, 1.841, -8.079], [-4.788, 4.593, -8.077], [-6.379, 1.837, -7.997], [-3.169, 5.523, -7.495], [-6.397, -0.034, -7.475], [-1.593, 2.787, -7.471], [-0.019, 0.02, -7.45], [-3.186, -0.006, -7.463], [-4.782, -2.762, -7.453], [-4.777, 2.759, -7.423], [-4.781, -2.76, -5.503], [-6.38, -0.012, -5.513], [-3.192, -0.002, -5.509], [-4.779, 2.762, -5.483], [-0.007, 0.006, -5.497], [-1.596, 2.765, -5.511], [-3.184, 5.524, -5.524], [-6.379, -3.677, -4.869], [-1.598, 4.602, -4.87], [-4.786, -0.92, -4.869], [-6.382, 1.836, -4.876], [-1.597, -0.923, -4.872], [-3.184, 1.839, -4.868], [-4.777, 4.607, -4.87], [-6.377, -3.682, -2.917], [-1.594, 4.602, -2.917], [-4.783, -0.92, -2.917], [-6.377, 1.841, -2.917], [-1.594, -0.92, -2.917], [-3.188, 1.841, -2.917], [-4.783, 4.602, -2.917], [-4.783, -2.761, -2.277], [-6.377, 0.0, -2.277], [-3.188, 0.0, -2.277], [-4.783, 2.761, -2.277], [0.0, 0.0, -2.277], [-1.594, 2.761, -2.277], [-3.188, 5.522, -2.277], [-4.783, -2.761, -0.32], [-6.377, 0.0, -0.32], [-3.188, 0.0, -0.32], [-4.783, 2.761, -0.32], [0.0, 0.0, -0.32], [-1.594, 2.761, -0.32], [-3.188, 5.522, -0.32], [-6.377, -3.682, 0.32], [-1.594, 4.602, 0.32], [-4.783, -0.92, 0.32], [-6.377, 1.841, 0.32], [-1.594, -0.92, 0.32], [-3.188, 1.841, 0.32], [-4.783, 4.602, 0.32], [-6.377, -3.682, 2.277], [-1.594, 4.602, 2.277], [-4.783, -0.92, 2.277], [-6.377, 1.841, 2.277], [-1.594, -0.92, 2.277], [-3.188, 1.841, 2.277], [-4.783, 4.602, 2.277], [-4.783, -2.761, 2.917], [-6.377, 0.0, 2.917], [-3.188, 0.0, 2.917], [-4.783, 2.761, 2.917], [0.0, 0.0, 2.917], [-1.594, 2.761, 2.917], [-3.188, 5.522, 2.917], [-4.79, -2.769, 4.868], [-6.382, -0.005, 4.872], [-3.188, -0.006, 4.868], [-4.783, 2.755, 4.865], [-0.002, -0.001, 4.874], [-1.594, 2.755, 4.869], [-3.192, 5.518, 4.867], [-6.382, -3.685, 5.526], [-1.602, 4.593, 5.511], [-4.783, -0.928, 5.504], [-6.378, 1.839, 5.509], [-1.595, -0.928, 5.513], [-3.188, 1.836, 5.506], [-4.788, 4.596, 5.502], [-4.795, 4.588, 7.443], [-4.781, -0.933, 7.448], [-6.377, 1.836, 7.461], [-3.188, 1.834, 7.452], [-1.594, -0.935, 7.466], [-1.612, 4.585, 7.462], [-6.387, -3.688, 7.492], [-6.382, -0.018, 8.068], [-7.972, 2.742, 8.106], [-3.192, -0.001, 8.095], [-3.214, 5.5, 8.102], [-4.771, -2.769, 8.108], [-1.617, 2.752, 8.13], [-4.774, 2.757, 8.103], [-6.392, -0.042, 9.996], [-3.196, -0.01, 10.03], [-4.744, 2.748, 10.039], [-3.259, 5.467, 10.05], [-4.752, -2.765, 10.06], [-7.96, 2.724, 10.061], [-1.629, 2.742, 10.107], [-6.267, 1.762, 10.698], [-1.673, -1.001, 10.705], [-6.366, -3.635, 10.69], [-4.791, -0.937, 10.726], [-1.617, 4.663, 10.714], [-4.823, 4.54, 10.858], [-3.227, 1.784, 10.866], [-1.604, 8.212, 12.088], [-1.685, 3.207, 12.546], [-4.906, 0.539, 12.608], [-5.517, 3.07, 12.946], [-2.326, 5.846, 12.961], [-5.641, -3.31, 13.019], [-2.415, -0.55, 13.043], [-3.55, 3.851, 13.075], [-6.813, 1.261, 13.098], [-4.526, -1.407, 13.08], [-1.211, 1.208, 13.176], [-3.243, 1.833, 13.536], [-6.504, -0.856, 13.565], [-4.808, 5.37, 13.645], [-1.652, 8.079, 14.332], [-4.429, 3.256, 14.696], [-5.268, -2.203, 14.703], [-2.469, 4.202, 14.74], [-1.29, 6.012, 14.75], [-0.879, 2.367, 14.811], [-5.666, 1.46, 14.788], [-2.088, 0.502, 14.778], [-4.082, -0.405, 14.788], [-6.351, 4.061, 15.222], [-3.356, 6.641, 15.282], [-3.336, 1.836, 15.911], [-6.529, -0.929, 15.933], [-2.918, -0.28, 16.5], [-6.099, -3.006, 16.487], [-0.964, 0.661, 16.501], [-4.143, -2.082, 16.474], [-4.121, 4.362, 16.463], [-7.346, 1.554, 16.519], [-5.332, 2.567, 16.457], [-2.165, 5.285, 16.503], [-1.754, 3.21, 17.061], [-4.927, 0.449, 17.066], [-3.399, 6.59, 17.661], [-6.584, 3.836, 17.59], [-3.011, 4.505, 18.254], [-6.199, 1.723, 18.222], [-7.409, -0.086, 18.269], [-4.213, 2.687, 18.191], [-2.607, 0.841, 18.218], [-5.796, -1.926, 18.233], [-3.82, -0.996, 18.218], [-0.627, 1.779, 18.228], [-1.813, 7.999, 18.775], [-5.024, 5.22, 18.799], [-1.858, 3.103, 19.409], [-5.078, 0.277, 19.406], [-1.435, 1.016, 19.948], [-4.646, -1.782, 20.0], [-5.876, -3.578, 19.962], [-2.668, -0.844, 19.941], [-2.697, 5.53, 20.036], [-5.908, 2.83, 19.916], [-3.838, 3.75, 19.939], [-7.057, 0.998, 20.009]]}}], "notes_on_the_results": {"notes": ["the search could add or remove atoms at the chemical potentials given, as if from a reservoir, and the interface energy includes what that gained; had the two crystals been their only source, with pure elements left over, the same cells would give 2.04 J/m², or less if those elements reacted in turn"]}, "run_times": ["structure search with the learned potential PET-MAD, 3 runs (194 to 216 atoms): 584 to 893 s each on 16 vCPUs (AMD EPYC, Intel Xeon).", "r²SCAN relaxation in our DFT code, 3 runs (194 to 216 atoms): 279 to 414 s each on 16 vCPUs (AMD EPYC, Intel Xeon).", "r²SCAN single point in our DFT code (194 atoms): 1,012 s on 16 vCPUs (AMD EPYC).", "r²SCAN single point in our DFT code, 2 runs (207 to 216 atoms): 257 to 765 s each on 16 vCPUs (AMD EPYC, Intel Xeon)."]}